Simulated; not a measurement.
{"formula": "Sr2PdO3", "space_group": "Immm", "property": "relaxed structure and formation energy", "method": {"name": "r²SCAN", "program": "dft", "known_error": "On oxides and halides in our tests, it missed measured formation enthalpies by 0.07 eV per atom and volumes by 1% on average. Its competing phases and elements may have used one too. Put on one zero, their energies agreed within 0.13 meV per atom in nine of ten, but about one magnetic run in fifty ended in another state."}, "notes": ["A learned potential took the relaxation's first steps, and DFT finished it. No distortion of lower symmetry was looked for, except any that an order of spins or orbitals brings, so the crystal may be unstable against one.", "The hull is built from a list of measured and predicted phases of these elements, in the same method. Most of those were relaxed by a learned potential and then loosely by DFT, which in a few left the potential's cell as it was.", "In our tests the cohesive energies of 22 transition metals missed by 0.4 eV per atom on average, and a compound carries its elements' errors in proportion.", "A label such as O1 counts that element's sites, in the structure's order.", "The formation energy is relative to fcc Sr (ferromagnetic in r²SCAN, unlike the real metal; the moments lower that metal by about 8 meV per Sr atom), fcc Pd (ferromagnetic in r²SCAN, unlike the real metal; the moments lower that metal by about 10 meV per Pd atom) and O₂ molecules.", "Our list of phases has no other structure of this formula, so none was compared."], "caution": "Some of these results are doubtful; see the notes after them.", "values": {"formation_energy_eV_per_atom": -2.283, "energy_above_hull_meV_per_atom": 0, "cohesive_energy_eV_per_atom": 4.98, "band_gap_eV": 0.58, "gap_is_direct": false, "least_direct_gap_eV": 0.93, "density_g_per_cm3": 6.05, "volume_Å3_per_atom": 15.07, "magnetic_order": "none", "dimensions_of_bonding": 3, "is_polar": false, "nearest_neighbours_Å": {"Pd–O": 2.0, "Sr–O": 2.47}, "neighbours": {"Sr": "7 O (1 at 2.47, 2 at 2.58 and 4 at 2.67 Å)", "Pd": "4 O (2 at 2.00 and 2 at 2.05 Å) [PdO₄ square]", "O1": "2 Pd at 2.00 Å (180° apart) and 4 Sr at 2.58 Å", "O2": "1 Pd at 2.05 Å and 5 Sr (1 at 2.47 and 4 at 2.67 Å)"}, "shortest_distances_of_other_pairs_Å": {"Sr–Pd": 3.27, "Sr–Sr": 3.53, "Pd–Pd": 3.53}, "lowest_mixture_of_other_formulas": [{"formula": "Sr3Pd2O5", "space_group": "Immm", "share_of_atoms": 0.833, "formation_energy_eV_per_atom": -2.098, "structure_is_from": "OQMD"}, {"formula": "SrO", "space_group": "Fm-3m", "share_of_atoms": 0.167, "formation_energy_eV_per_atom": -2.976, "structure_is_from": "the Materials Project"}], "energy_above_that_mixture_meV_per_atom": -39}, "measured": ["Measured at an unlisted temperature: a = 3.539 Å, b = 3.985 Å and c = 12.847 Å (Nagata et al., Journal of Alloys and Compounds 346, 50, 2002; COD 1531926). The relaxed volume is 0.2% smaller. In the measured cell, the relaxed fractional coordinates put every atom within 0.01 Å of its measured place.", "The measured heat capacity is 21.17 J/(K·mol of atoms), at room temperature, by relaxation calorimetry (Bessas et al., Physica B: Condensed Matter, 2019).", "The measured mean linear thermal expansion is 10 × 10⁻⁶/K, from the volume's linear slope between 100 and 900 K, at room temperature, by x-ray diffraction, on a powder (Bessas et al., Physica B: Condensed Matter, 2019).", "Measured: density 6.06 g/cm³ (X-ray density, X-ray powder diffraction).", "Measured: volume 15.10 Å³/atom (diffraction)."], "structure": {"cell": {"a": 3.533, "b": 4, "c": 12.797}, "sites": [["Sr", "4i", 0, 0, 0.353], ["Pd", "2a", 0, 0, 0], ["O", "2d", 0.5, 0, 0.5], ["O", "4i", 0, 0, 0.1602]], "relaxed_in": "r²SCAN", "before_relaxation": {"source": "a measured one from the Crystallography Open Database", "space_group": "Immm", "cell": {"a": 3.539, "b": 3.985, "c": 12.847}, "sites": [["Sr", "4i", 0, 0, 0.353], ["Pd", "2a", 0, 0, 0], ["O", "2d", 0.5, 0, 0.5], ["O", "4i", 0, 0, 0.161]]}}, "notes_on_the_results": {"notes": ["With a gap as narrow as this crystal's, r²SCAN can put the wrong valley lowest, as it does in Ge.", "Through its 7 O, Sr shares faces with 2 Sr, edges with 7 Sr and 4 Pd, and corners with 6 Sr and 1 Pd. Through its 4 O, Pd shares edges with 8 Sr, and corners with 2 Sr and 2 Pd (Pd–O–Pd 180°).", "The relaxed crystal is itself among the listed phases, one from the Materials Project, and the Materials Project or the COD lists a sample in its space group.", "No moments survive from a start with parallel spins.", "The band gap is indirect, from the zone-boundary point k = (0, 0.5, 0.5) to Γ. The least direct gap lies at the zone-boundary point k = (0, 0, 1). Here k is in the reciprocal axes of the conventional cell.", "In our tests on compounds of Rh, Ir, Pd, Pt or Au with oxygen or a halogen, so narrow a gap in r²SCAN was typically 45 to 65% narrower than HSE06's, which may itself be too wide."]}, "run_times": {"relaxation_and_ground_state": ["r²SCAN single point, 3 runs (6 atoms): from 4 s (144 k-points, spin-polarised) to 8 s (512 k-points) on 4 vCPUs (AMD EPYC), summing to 19 s.", "r²SCAN relaxation (6 atoms, 240 k-points, 5 steps): 14 s on 4 vCPUs (AMD EPYC).", "r²SCAN single point with band energies, 2 runs (6 atoms, 243 k-points): 7 s (bands at 23 k-points) and 15 s (bands at 216 k-points) on 4 vCPUs (AMD EPYC).", "Together these used 3.7 vCPU-minutes."]}}